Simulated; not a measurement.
{"formula": "BaSi(AsO4)2", "space_group": "C2/m", "property": "Seebeck coefficient against doping and temperature", "of": {"carriers": "electrons"}, "method": {"name": "Boltzmann equation at a constant relaxation time, on HSE06's bands with spin–orbit coupling, as our own script fitted them to its levels and r²SCAN's", "program": "The DFT code and BoltzTraP2 26.3.1", "known_error": "In our only tests with gaps over 1 eV in r²SCAN, on three oxides and TiCoSb, whose gaps reach 2.2 eV, it fell short of all 14 measured coefficients, typically by a third."}, "notes": ["BoltzTraP2 interpolated the bands from 292 k-points that symmetry leaves distinct, and misses further points near the edges by about 1 meV.", "Each mass is that of one parabolic band with as many electrons and the same conductivity or Seebeck coefficient.", "The values without an axis are for grains of all orientations side by side. In so low a symmetry the axes are the conductivity's principal ones, which are found anew at each doping and temperature.", "While one sign of carrier conducts, the coefficient depends on how the relaxation time changes with energy, and not on its length. The second set of values has scattering in proportion to the density of states, which in doped crystals missed measurements by more, nearly always falling short, and sometimes had the wrong sign.", "The highest power factor is sought among the dopings of 10¹⁷ to 10²¹ per cm³ that give the coefficient the carriers' own sign, and leave the Fermi level within 0.5 eV of the gap.", "Doping only moves the Fermi level in the static crystal's bands, which is crude at 10²¹ per cm³. Phonon drag and polarons are left out, and whether the crystal can be so doped or so heated isn't calculated.", "The remaining notes are on the crystal's structure and ground state.", "The gap in r²SCAN is typically 20 to 30% too narrow, by our tests."], "caution": "Some of these results are doubtful; see the notes after them.", "structure": {"cell": {"a": 8.02, "b": 5.197, "c": 7.739, "beta": 94.76}, "sites": [["Ba", "2a", 0, 0, 0], ["Si", "2c", 0, 0, 0.5], ["As", "4i", 0.3687, 0, 0.6878], ["O", "4i", 0.2176, 0, 0.5252], ["O", "4i", 0.3178, 0, 0.8915], ["O", "8j", -0.0062, 0.2377, 0.668]], "relaxed_in": "r²SCAN", "starting_structure": "a calculated one from the Open Quantum Materials Database"}, "values": {"net_doping_per_cm3": [1e+18, 1e+19, 1e+20, 1e+21], "seebeck_coefficient_microvolt_per_K": {"300 K": [-396, -206, -65, null], "600 K": [-486, -291, -119, null], "900 K": [-540, -343, -161, null]}, "seebeck_coefficient_with_scattering_by_density_of_states_microvolt_per_K": {"300 K": [-346, -163, -40, null], "600 K": [-436, -243, -81, null], "900 K": [-488, -292, -115, null]}, "seebeck_coefficient_by_axis_microvolt_per_K": {"best conducting": {"300 K": [-396, -206, -65, null], "600 K": [-486, -291, -119, null], "900 K": [-540, -344, -162, null]}, "second": {"300 K": [-396, -206, -65, null], "600 K": [-486, -291, -119, null], "900 K": [-540, -343, -161, null]}, "third": {"300 K": [-396, -206, -65, null], "600 K": [-486, -290, -118, null], "900 K": [-539, -342, -159, null]}}, "conductivity_over_relaxation_time_1e18_per_ohm_m_s": {"300 K": [0.059, 0.59, 5.6, null], "600 K": [0.057, 0.57, 5.5, null], "900 K": [0.055, 0.55, 5.3, null]}, "conductivity_over_relaxation_time_by_axis_1e18_per_ohm_m_s": {"best conducting": {"300 K": [0.068, 0.68, 6.4, null], "600 K": [0.066, 0.66, 6.3, null], "900 K": [0.064, 0.64, 6.2, null]}, "second": {"300 K": [0.057, 0.57, 5.4, null], "600 K": [0.055, 0.55, 5.2, null], "900 K": [0.053, 0.53, 5.1, null]}, "third": {"300 K": [0.053, 0.53, 5.0, null], "600 K": [0.051, 0.51, 4.9, null], "900 K": [0.049, 0.49, 4.7, null]}}, "fermi_level_above_the_conduction_band_bottom_eV": {"300 K": [-0.05, 0.02, 0.16, null], "600 K": [-0.16, -0.04, 0.14, null], "900 K": [-0.29, -0.11, 0.12, null]}, "conductivity_mass_in_electron_masses": {"300 K": [0.47, 0.48, 0.5, null], "600 K": [0.49, 0.49, 0.52, null], "900 K": [0.51, 0.51, 0.53, null]}, "seebeck_mass_in_electron_masses": {"300 K": [0.47, 0.47, 0.48, null], "600 K": [0.47, 0.47, 0.48, null], "900 K": [0.48, 0.48, 0.48, null]}, "highest_power_factor_over_relaxation_time_1e10_W_per_m_K2_s": {"300 K": 2.8, "600 K": 7.8, "900 K": 14}, "doping_at_that_power_factor_per_cm3": {"300 K": 3e+19, "600 K": 8e+19, "900 K": 1e+20}, "seebeck_coefficient_at_that_power_factor_microvolt_per_K": {"300 K": -129, "600 K": -136, "900 K": -137}, "gap_of_these_bands_eV": 5.63}, "ground_state": {"method": "r²SCAN", "program": "dft", "energy_above_hull_meV_per_atom": 42, "magnetic_order": "none"}, "notes_on_the_results": {"notes": ["The bands are r²SCAN's, corrected by a fit to HSE06's own levels at 54 k-points. Near the edges the fit misses a point that is left out of it by about 2 meV, on average.", "The bands have a gap of 5.63 eV, against a gap of 4.38 eV in r²SCAN with spin–orbit coupling.", "Within 0.3 eV of their bottom, the conduction bands have minima at Γ (one valley).", "A null Seebeck coefficient at one doping is where the Fermi level would lie over 0.5 eV beyond the gap, which wasn't calculated."]}, "run_times": {"this_property": ["r²SCAN+SOC single point with band energies, 5 runs (12 atoms, 64 k-points): from 11 s (bands at 11 k-points) to 31 s (bands at 78 k-points) on 16 vCPUs (Intel Xeon), summing to 1.8 min.", "Gaussian-process model of a hybrid's correction to the bands, 3 runs: 1 to 3 s each on 4 vCPUs (Intel Xeon), summing to 6 s.", "HSE06+SOC single point with band energies, 2 runs (12 atoms, 24 k-points, light settings): 56 s (bands at 24 k-points) and 1.7 min (bands at 19 k-points) on 16 vCPUs (Intel Xeon).", "BoltzTraP2, band interpolation and Boltzmann transport (12 atoms, 9 bands, 292 irreducible k-points): 6 s on 4 vCPUs (Intel Xeon).", "BoltzTraP2, band interpolation and search for valleys (12 atoms, 9 bands, 292 irreducible k-points): 3 s on 4 vCPUs (Intel Xeon).", "Together these used 71 vCPU-minutes."]}}